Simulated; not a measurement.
{"material": "amorphous Si₀.₆Zn₀.₄O₁.₆ on monolayer WSe₂", "family": "amorphous insulators on monolayer channels", "design": {"channel": "WSe2", "host": "Si", "guest": "Zn", "share": 0.4, "nitrogen": 0}, "what": "one periodic stack of amorphous Si₀.₆Zn₀.₄O₁.₆ and monolayer WSe₂, with two interfaces", "formula": "W12Zn22H8O92Se24Si33", "method": "A stack is periodic, with one perfect trigonal prismatic sheet of 12 formula units between the two faces of a film of the insulator. The film was melted and quenched alone by the learned potential PET-MAD, with every mass set to 25 u, and four hydrogens on each face, which extra anions balance (two H₂O in an oxide). Restraints kept it within 21 Å, the anions apart, and each hydrogen on an anion near its face. That potential, with D3's dispersion, laid the sheet on the film and set the stack's height. Then r²SCAN+rVV10 relaxed its atoms for up to about eight steps at Γ, and r²SCAN at one other k-point lined up the sheet and the film's middle by the potentials at their atoms. The insulator's edges are medians over 6 cells of the glass alone, which PET-MAD quenched and r²SCAN relaxed. They are from PBE0 with 1/ε∞ of exact exchange, in one snapshot of PET-MAD's zero-point and 300 K vibrations. The sheet is cut from the 2H crystal, as r²SCAN+rVV10 relaxes that. Its edges are the free sheet's in HSE06, each moved as spin–orbit coupling moves r²SCAN's. The code is our DFT code, but for the crystal, the spin–orbit shifts and the glass's ε∞, which are VASP's. VASP is version 6.6.1, in our patched build r9 for the channel, and its unpatched build for the permittivity. Stacks and cells of the glass are tested by their structures, with limits of our own, and those that fail are left out of the means. A stack fails if its film flew apart in the melt, if its film is polarised, if it holds a molecule of N₂, or if it partly crystallised. A cell of the glass fails for either of the last two reasons, and also counts as partly crystallised if neighbouring cations' bond-order vectors q₆ overlap by over 0.5 on average. One with a bond between two anions is also run in r²SCAN on 2×2×2 k-points, and fails unless it has a gap of at least 0.5 eV there. Any that fail several tests are counted under only one. The method's own check against measurements was made without these tests. A film counts as polarised if its ions' formal charges, such as −2 for O, add up to a dipole of over 15 e Å, or if its potential varies by over 1 eV with depth. That potential is r²SCAN's at the atoms, less the bulk glass's, averaged over each of six layers 3 Å deep, and without the part that the two surfaces share in the median of this design's films.", "check_against_measurements": {"summary": "This method failed its check, against 20 barriers for holes by photoemission on MoS₂ and WS₂ of one or more layers. A change of insulator was 1.31 eV off (root mean square), where 0.5 was allowed and predicting no change gives 1.28. The values were 1.0 eV off, and the worst, one each of TiO₂ and ZnO, 2.5 eV. Three changes of channel on silica were 0.95 eV off, against 0.57. Six conduction edges by internal photoemission were from 0.4 eV too low to 1.4 eV too high. These figures are from before hydrogen was tethered to the anions in the melt. The channel's gap, which the barrier for electrons subtracts, is unchecked, as are the density, the permittivity and the bonds.", "properties": {}}, "caveats": ["A stack has a gap if r²SCAN gives it over 0.3 eV at its one k-point. The others are averaged in, and the mean is unsound if they are the majority.", "By our own rule, a cell is partly crystallised if its cations' strongest Bragg peak is over half a perfect crystal's. Glassy ones have 0.15 to 0.4 of it, and some lie between.", "The hybrid's gaps of these glasses can miss those of real films by about 2 eV either way. Silica's is 9.9 eV against a measured 8.9 (Afanas'ev and Stesmans, 2000).", "The quick quench leaves defects in some films, such as molecules of water, or silicon with under four anions."], "caution": "Some of these results are doubtful; see the notes after them.", "against_photoemission": "This very pair wasn't compared. In the check's SiO₂ on multilayer WSe₂, the insulator's conduction edge over the channel's valence edge is 0.41 eV below one group's measured value. This design may miss by another amount.", "this_stack": {"electron_barrier_ev": 1.674, "hole_barrier_ev": 3.581, "r2scan_gap_at_one_k_point_ev": 2.298}, "mean_of_all_stacks": {"electron_barrier_ev": 1.449, "hole_barrier_ev": 3.807, "percent_with_a_gap": 100.0}, "stacks_in_the_mean": "11 of 16", "partly_crystallised": false, "strongest_bragg_peak_of_the_cations": 0.163, "closest_pair_across_without_hydrogen": {"atoms": "Se–O", "angstrom": 2.97}, "hydrogens_on_no_anion": 0, "oxygens_with_two_or_more_hydrogens": 1, "silicons_with_under_four_anions": 0, "quench_ps": 15.3, "structure_from_learned_potential": {"lattice_angstrom": [[11.424, 0.0, 0.0], [-5.712, 9.894, 0.0], [0.0, 0.0, 28.165]], "sites_fractional": [["W", 0.1643, 0.6495, 0.0534], ["Se", 0.8313, 0.3169, 0.994], ["Se", 0.8311, 0.3169, 0.1126], ["W", 0.3312, 0.9819, 0.0534], ["Se", 0.9978, 0.6497, 0.9943], ["Se", 0.9976, 0.6492, 0.1128], ["W", 0.164, 0.15, 0.0538], ["Se", 0.8311, 0.8164, 0.9944], ["Se", 0.8311, 0.817, 0.1124], ["W", 0.331, 0.4844, 0.0542], ["Se", 0.9985, 0.1502, 0.9943], ["Se", 0.9969, 0.1507, 0.112], ["W", 0.4977, 0.8167, 0.0534], ["Se", 0.1653, 0.4835, 0.9943], ["Se", 0.1635, 0.4835, 0.1129], ["W", 0.4983, 0.3178, 0.054], ["Se", 0.1624, 0.9812, 0.9957], ["Se", 0.1652, 0.9822, 0.1119], ["W", 0.6643, 0.6499, 0.0536], ["Se", 0.3309, 0.3178, 0.9956], ["Se", 0.3307, 0.3165, 0.113], ["W", 0.8307, 0.9836, 0.0532], ["Se", 0.4976, 0.6497, 0.9946], ["Se", 0.4985, 0.651, 0.113], ["W", 0.6654, 0.1502, 0.0534], ["Se", 0.331, 0.8163, 0.994], ["Se", 0.3309, 0.8163, 0.1126], ["W", 0.8311, 0.4833, 0.0535], ["Se", 0.4985, 0.1506, 0.9951], ["Se", 0.4979, 0.1497, 0.1124], ["W", 0.9966, 0.8147, 0.0538], ["Se", 0.6641, 0.4833, 0.9946], ["Se", 0.6649, 0.4838, 0.1128], ["W", 0.9977, 0.3175, 0.0532], ["Se", 0.6646, 0.9835, 0.9941], ["Se", 0.6645, 0.9834, 0.1125], ["O", 0.4447, 0.3003, 0.7036], ["O", 0.1257, 0.1074, 0.8452], ["Si", 0.5015, 0.651, 0.7711], ["O", 0.7123, 0.686, 0.467], ["O", 0.3333, 0.8701, 0.6013], ["O", 0.0087, 0.6042, 0.6915], ["O", 0.2942, 0.1361, 0.9119], ["O", 0.2325, 0.618, 0.7119], ["Zn", 0.4231, 0.2906, 0.3381], ["O", 0.4238, 0.1989, 0.3959], ["O", 0.0746, 0.2334, 0.6087], ["Si", 0.1046, 0.8171, 0.4816], ["Si", 0.37, 0.5986, 0.5136], ["O", 0.2624, 0.9784, 0.3405], ["O", 0.0465, 0.6969, 0.3672], ["Zn", 0.8222, 0.6934, 0.5192], ["O", 0.5325, 0.4668, 0.3062], ["Zn", 0.8456, 0.8217, 0.633], ["O", 0.6084, 0.6481, 0.3861], ["O", 0.8633, 0.4299, 0.7749], ["O", 0.8682, 0.0564, 0.864], ["O", 0.0019, 0.8474, 0.5112], ["O", 0.4191, 0.9194, 0.288], ["O", 0.739, 0.1341, 0.2721], ["Si", 0.5598, 0.7647, 0.6689], ["Si", 0.4185, 0.9384, 0.6492], ["Zn", 0.7951, 0.8895, 0.7365], ["O", 0.4046, 0.2117, 0.8286], ["O", 0.6526, 0.7871, 0.7864], ["O", 0.4691, 0.987, 0.5251], ["Si", 0.4735, 0.8769, 0.3358], ["Zn", 0.0538, 0.9653, 0.7302], ["O", 0.7568, 0.5229, 0.7178], ["O", 0.1946, 0.5091, 0.3393], ["O", 0.4952, 0.523, 0.794], ["O", 0.0085, 0.9768, 0.6086], ["O", 0.0149, 0.3725, 0.7015], ["O", 0.4633, 0.1963, 0.4865], ["O", 0.3597, 0.8272, 0.3776], ["O", 0.5537, 0.06, 0.4401], ["Si", 0.5319, 0.182, 0.8113], ["Si", 0.3448, 0.0116, 0.2918], ["Si", 0.2423, 0.6539, 0.7679], ["Si", 0.4267, 0.2751, 0.4458], ["Si", 0.0741, 0.115, 0.6403], ["O", 0.2378, 0.4617, 0.5331], ["O", 0.9255, 0.3808, 0.8591], ["O", 0.7788, 0.6928, 0.3057], ["O", 0.9736, 0.8054, 0.2356], ["O", 0.2114, 0.8102, 0.5164], ["Si", 0.8131, 0.7326, 0.2483], ["O", 0.6362, 0.1773, 0.8472], ["O", 0.3151, 0.3783, 0.3588], ["O", 0.3405, 0.4314, 0.6482], ["O", 0.6973, 0.2163, 0.5139], ["Si", 0.2603, 0.0999, 0.856], ["O", 0.2426, 0.3078, 0.7342], ["Zn", 0.006, 0.0026, 0.5427], ["Si", 0.3475, 0.8487, 0.5459], ["Si", 0.9712, 0.4012, 0.8015], ["Zn", 0.2272, 0.4392, 0.6025], ["O", 0.9385, 0.9864, 0.7799], ["Si", 0.0945, 0.5269, 0.6816], ["Zn", 0.7956, 0.1619, 0.8453], ["O", 0.1799, 0.9304, 0.4393], ["Si", 0.6814, 0.2181, 0.6471], ["O", 0.5502, 0.4303, 0.4396], ["O", 0.4487, 0.0397, 0.7819], ["O", 0.3899, 0.6262, 0.4578], ["O", 0.2392, 0.9772, 0.2474], ["O", 0.5249, 0.6829, 0.6199], ["Si", 0.5912, 0.6324, 0.5804], ["O", 0.7401, 0.4221, 0.305], ["Si", 0.552, 0.1228, 0.4944], ["Zn", 0.5736, 0.7461, 0.4468], ["Si", 0.1668, 0.3647, 0.3588], ["O", 0.9694, 0.3567, 0.4839], ["Si", 0.3177, 0.3156, 0.6833], ["O", 0.7241, 0.85, 0.6749], ["O", 0.4615, 0.1709, 0.2921], ["O", 0.222, 0.0189, 0.7561], ["O", 0.603, 0.3162, 0.7771], ["Si", 0.6689, 0.0488, 0.408], ["O", 0.949, 0.2536, 0.7909], ["O", 0.7802, 0.1676, 0.63], ["O", 0.9151, 0.8545, 0.8578], ["O", 0.7542, 0.8271, 0.2288], ["O", 0.7932, 0.5732, 0.4016], ["Zn", 0.4184, 0.3478, 0.7712], ["O", 0.7473, 0.7532, 0.5716], ["O", 0.0068, 0.6651, 0.4587], ["O", 0.0284, 0.0145, 0.3836], ["O", 0.0235, 0.1157, 0.4942], ["O", 0.7241, 0.5732, 0.2333], ["Si", 0.9917, 0.066, 0.3343], ["O", 0.1064, 0.5039, 0.6253], ["O", 0.8118, 0.1892, 0.4105], ["Si", 0.7329, 0.3827, 0.7413], ["Zn", 0.0894, 0.8856, 0.3709], ["O", 0.6801, 0.9167, 0.4178], ["O", 0.8413, 0.6238, 0.6327], ["Si", 0.9463, 0.328, 0.4277], ["O", 0.057, 0.0066, 0.2958], ["Zn", 0.959, 0.2949, 0.6361], ["Zn", 0.6532, 0.2355, 0.2989], ["O", 0.2465, 0.9554, 0.8423], ["O", 0.2314, 0.1637, 0.6553], ["O", 0.9969, 0.0819, 0.6917], ["Zn", 0.1185, 0.3027, 0.5006], ["O", 0.284, 0.2623, 0.4575], ["O", 0.9377, 0.452, 0.4025], ["Zn", 0.1978, 0.6613, 0.3625], ["Zn", 0.3594, 0.1084, 0.6993], ["O", 0.1217, 0.5268, 0.7961], ["Si", 0.0899, 0.9607, 0.246], ["Si", 0.7398, 0.4957, 0.5979], ["O", 0.525, 0.101, 0.6399], ["Zn", 0.4505, 0.566, 0.3408], ["Si", 0.9426, 0.595, 0.4074], ["Si", 0.2833, 0.9415, 0.7865], ["O", 0.814, 0.5256, 0.5459], ["O", 0.3855, 0.6832, 0.789], ["Zn", 0.7071, 0.8253, 0.3512], ["O", 0.073, 0.0495, 0.204], ["O", 0.084, 0.3297, 0.41], ["Si", 0.8884, 0.6369, 0.6888], ["Si", 0.6871, 0.5222, 0.2905], ["O", 0.7059, 0.2676, 0.7029], ["Si", 0.6654, 0.5792, 0.4241], ["O", 0.5022, 0.8666, 0.667], ["Zn", 0.3634, 0.0028, 0.4034], ["O", 0.5993, 0.0269, 0.3542], ["O", 0.3174, 0.9331, 0.6887], ["O", 0.3758, 0.7257, 0.5412], ["Zn", 0.1231, 0.0961, 0.4428], ["O", 0.8321, 0.9983, 0.3255], ["O", 0.2264, 0.7844, 0.7774], ["O", 0.7133, 0.3542, 0.6175], ["O", 0.9237, 0.7897, 0.7013], ["Si", 0.9593, 0.0071, 0.8375], ["O", 0.5184, 0.7659, 0.3253], ["O", 0.0662, 0.2292, 0.3274], ["Zn", 0.0506, 0.2438, 0.7373], ["Zn", 0.8434, 0.3886, 0.5188], ["O", 0.6009, 0.4999, 0.5956], ["O", 0.5065, 0.6635, 0.7139], ["O", 0.5008, 0.5918, 0.5334], ["H", 0.8205, 0.9108, 0.2143], ["H", 0.7754, 0.0917, 0.2949], ["H", 0.6703, 0.0573, 0.2547], ["H", 0.1314, 0.1457, 0.2047], ["H", 0.3788, 0.1452, 0.9223], ["H", 0.87, 0.4187, 0.868], ["H", 0.6941, 0.7769, 0.8148], ["H", 0.8945, 0.8425, 0.8911]]}, "structure_after_r2scan": {"lattice_angstrom": [[11.424, 0.0, 0.0], [-5.712, 9.894, 0.0], [0.0, 0.0, 28.165]], "sites_fractional": [["W", 0.1379, 0.6158, 0.0551], ["Se", 0.8047, 0.2827, 0.9954], ["Se", 0.8051, 0.2828, 0.1143], ["W", 0.3041, 0.9482, 0.0549], ["Se", 0.9712, 0.6152, 0.9956], ["Se", 0.971, 0.6153, 0.1145], ["W", 0.1375, 0.1152, 0.0552], ["Se", 0.8045, 0.7821, 0.9958], ["Se", 0.8051, 0.7827, 0.1139], ["W", 0.3047, 0.4504, 0.0559], ["Se", 0.972, 0.1161, 0.9952], ["Se", 0.9704, 0.1165, 0.1137], ["W", 0.4715, 0.7828, 0.0552], ["Se", 0.139, 0.4499, 0.9958], ["Se", 0.1368, 0.4491, 0.1146], ["W", 0.4713, 0.2833, 0.0555], ["Se", 0.1364, 0.9478, 0.9959], ["Se", 0.1382, 0.9477, 0.1139], ["W", 0.6374, 0.6153, 0.0552], ["Se", 0.3043, 0.2847, 0.9968], ["Se", 0.3039, 0.2822, 0.1148], ["W", 0.8047, 0.9497, 0.0547], ["Se", 0.4709, 0.6157, 0.9961], ["Se", 0.4721, 0.6168, 0.1149], ["W", 0.6391, 0.1161, 0.0551], ["Se", 0.3048, 0.7821, 0.9956], ["Se", 0.3045, 0.7825, 0.1145], ["W", 0.8042, 0.449, 0.055], ["Se", 0.4724, 0.1164, 0.9966], ["Se", 0.4713, 0.1153, 0.1143], ["W", 0.9714, 0.7815, 0.055], ["Se", 0.6372, 0.4489, 0.9958], ["Se", 0.6381, 0.4493, 0.1147], ["W", 0.9713, 0.283, 0.0546], ["Se", 0.6379, 0.9492, 0.9956], ["Se", 0.6386, 0.9496, 0.1145], ["O", 0.4525, 0.3077, 0.7019], ["O", 0.1323, 0.1128, 0.8439], ["Si", 0.5044, 0.6533, 0.7712], ["O", 0.7227, 0.6986, 0.4668], ["O", 0.3458, 0.8715, 0.6011], ["O", 0.0129, 0.6075, 0.6907], ["O", 0.2915, 0.1246, 0.912], ["O", 0.238, 0.6217, 0.7101], ["Zn", 0.43, 0.3028, 0.3373], ["O", 0.4293, 0.2123, 0.3957], ["O", 0.08, 0.239, 0.6079], ["Si", 0.1114, 0.8283, 0.4821], ["Si", 0.3795, 0.6074, 0.5116], ["O", 0.2696, 0.9896, 0.3415], ["O", 0.0513, 0.7059, 0.3671], ["Zn", 0.8294, 0.7036, 0.5198], ["O", 0.537, 0.4797, 0.3048], ["Zn", 0.8531, 0.8297, 0.634], ["O", 0.6183, 0.6582, 0.3857], ["O", 0.8665, 0.4299, 0.7749], ["O", 0.8732, 0.0602, 0.8628], ["O", 0.0084, 0.8594, 0.5111], ["O", 0.4243, 0.9284, 0.2891], ["O", 0.7491, 0.151, 0.2732], ["Si", 0.5667, 0.7722, 0.6699], ["Si", 0.4247, 0.943, 0.6496], ["Zn", 0.7976, 0.8878, 0.7383], ["O", 0.4093, 0.2134, 0.829], ["O", 0.6542, 0.789, 0.7874], ["O", 0.4754, 0.0013, 0.5255], ["Si", 0.4796, 0.8864, 0.3367], ["Zn", 0.0587, 0.971, 0.73], ["O", 0.7624, 0.5276, 0.7183], ["O", 0.1998, 0.5179, 0.3404], ["O", 0.4961, 0.5241, 0.7939], ["O", 0.0151, 0.9831, 0.6082], ["O", 0.0207, 0.3771, 0.6997], ["O", 0.4631, 0.2051, 0.4862], ["O", 0.3654, 0.8358, 0.3785], ["O", 0.559, 0.0733, 0.4399], ["Si", 0.536, 0.1851, 0.8108], ["Si", 0.3509, 0.021, 0.2924], ["Si", 0.2461, 0.6584, 0.7662], ["Si", 0.4305, 0.2871, 0.4456], ["Si", 0.0819, 0.1219, 0.6396], ["O", 0.2473, 0.4714, 0.5313], ["O", 0.9329, 0.382, 0.8586], ["O", 0.7838, 0.7071, 0.3049], ["O", 0.9786, 0.8215, 0.2341], ["O", 0.2181, 0.8229, 0.5174], ["Si", 0.8189, 0.7475, 0.2472], ["O", 0.642, 0.1802, 0.8457], ["O", 0.322, 0.3887, 0.3595], ["O", 0.348, 0.4396, 0.6459], ["O", 0.7016, 0.2335, 0.5126], ["Si", 0.2639, 0.1001, 0.8556], ["O", 0.2509, 0.3164, 0.7323], ["Zn", 0.011, 0.0156, 0.5429], ["Si", 0.3565, 0.8593, 0.5449], ["Si", 0.9767, 0.4039, 0.8011], ["Zn", 0.2314, 0.4437, 0.6005], ["O", 0.9432, 0.9869, 0.7799], ["Si", 0.0996, 0.5316, 0.68], ["Zn", 0.8002, 0.1652, 0.8451], ["O", 0.1866, 0.9413, 0.4396], ["Si", 0.6855, 0.2247, 0.6462], ["O", 0.5542, 0.4424, 0.4408], ["O", 0.4538, 0.0442, 0.7804], ["O", 0.3998, 0.6279, 0.4554], ["O", 0.2445, 0.9853, 0.2485], ["O", 0.5318, 0.695, 0.6198], ["Si", 0.5982, 0.6435, 0.5806], ["O", 0.7443, 0.4356, 0.305], ["Si", 0.5562, 0.136, 0.4941], ["Zn", 0.5822, 0.7579, 0.4462], ["Si", 0.1731, 0.3739, 0.3599], ["O", 0.9771, 0.3658, 0.4851], ["Si", 0.3267, 0.3249, 0.6815], ["O", 0.7311, 0.8573, 0.676], ["O", 0.4675, 0.1808, 0.2927], ["O", 0.2295, 0.0276, 0.7539], ["O", 0.6058, 0.3188, 0.7761], ["Si", 0.6753, 0.0603, 0.4087], ["O", 0.9576, 0.2579, 0.7898], ["O", 0.7839, 0.1755, 0.6272], ["O", 0.9243, 0.8608, 0.8584], ["O", 0.7558, 0.8407, 0.231], ["O", 0.7981, 0.5771, 0.4031], ["Zn", 0.4231, 0.3499, 0.7703], ["O", 0.7548, 0.7631, 0.5722], ["O", 0.0154, 0.6767, 0.4588], ["O", 0.0327, 0.0205, 0.3837], ["O", 0.0319, 0.126, 0.4934], ["O", 0.7317, 0.5874, 0.2327], ["Si", 0.9973, 0.0745, 0.3348], ["O", 0.1107, 0.5092, 0.6235], ["O", 0.8179, 0.2017, 0.4107], ["Si", 0.7376, 0.3862, 0.7411], ["Zn", 0.0945, 0.8935, 0.3699], ["O", 0.6877, 0.9299, 0.4199], ["O", 0.8449, 0.6291, 0.6331], ["Si", 0.9534, 0.3379, 0.4292], ["O", 0.0637, 0.0174, 0.2959], ["Zn", 0.9629, 0.2993, 0.6348], ["Zn", 0.6595, 0.2493, 0.2978], ["O", 0.2478, 0.9565, 0.8394], ["O", 0.2401, 0.1724, 0.6534], ["O", 0.0057, 0.0887, 0.6911], ["Zn", 0.144, 0.3155, 0.4939], ["O", 0.2858, 0.272, 0.4568], ["O", 0.9498, 0.464, 0.4032], ["Zn", 0.2034, 0.6707, 0.363], ["Zn", 0.3625, 0.1145, 0.6968], ["O", 0.1253, 0.5324, 0.7946], ["Si", 0.098, 0.9754, 0.2455], ["Si", 0.7436, 0.5031, 0.5978], ["O", 0.5292, 0.106, 0.64], ["Zn", 0.4557, 0.5768, 0.3419], ["Si", 0.9498, 0.6046, 0.4079], ["Si", 0.2883, 0.9468, 0.7839], ["O", 0.8201, 0.535, 0.5462], ["O", 0.3886, 0.687, 0.7879], ["Zn", 0.715, 0.8314, 0.349], ["O", 0.0904, 0.0702, 0.2044], ["O", 0.0919, 0.3393, 0.4117], ["Si", 0.8932, 0.6413, 0.689], ["Si", 0.6923, 0.5359, 0.2894], ["O", 0.7132, 0.2735, 0.702], ["Si", 0.6726, 0.5893, 0.4247], ["O", 0.5086, 0.874, 0.6702], ["Zn", 0.3709, 0.0154, 0.4034], ["O", 0.6053, 0.0358, 0.3551], ["O", 0.3185, 0.9372, 0.6869], ["O", 0.3864, 0.739, 0.5356], ["Zn", 0.1268, 0.0951, 0.4436], ["O", 0.8377, 0.0076, 0.3264], ["O", 0.231, 0.7897, 0.7744], ["O", 0.7132, 0.3599, 0.617], ["O", 0.9288, 0.7942, 0.7018], ["Si", 0.9661, 0.0116, 0.8374], ["O", 0.5242, 0.7749, 0.3263], ["O", 0.0718, 0.2381, 0.329], ["Zn", 0.0587, 0.2507, 0.7362], ["Zn", 0.8546, 0.4005, 0.5197], ["O", 0.6058, 0.5095, 0.5953], ["O", 0.5143, 0.667, 0.7139], ["O", 0.5106, 0.6046, 0.5331], ["H", 0.8017, 0.9044, 0.2058], ["H", 0.7813, 0.1052, 0.2959], ["H", 0.6926, 0.0803, 0.2511], ["H", 0.1591, 0.1635, 0.2019], ["H", 0.3741, 0.1303, 0.9231], ["H", 0.8861, 0.4269, 0.87], ["H", 0.6927, 0.7838, 0.8174], ["H", 0.9027, 0.8481, 0.8917]]}, "definitions": "The barrier for holes is the channel's valence edge less the insulator's, and that for electrons is the insulator's conduction edge less the channel's. By our own rule, the glass's valence edge passes over one filled level for every 20 anions, which in oxides usually puts it 0.2 to 0.7 eV under the highest, and with nitrogen can put it further. Its conduction edge passes over up to as many empty levels that are spread over fewer than ten atoms.", "notes_on_the_results": {"caveats": ["The barriers rest on the dipoles of the film's faces, which the potential and the assumed amount of hydrogen set, and the standard errors leave that out. The potential feels no long-range field, and nothing keeps a film unpolarised. So a stack's barriers are for the film's middle, between faces whose own can differ by up to 1 eV in the stacks that count. An insulator that is grown on a sheet may meet it quite differently, and its screening of the sheet's gap isn't included."]}, "run_times": ["r²SCAN and HSE06 on the channel in our DFT code, 2 runs (3 to 12 atoms): 24 to 45 s each on 16 vCPUs (AMD EPYC, Intel Xeon).", "melt, quench and vibrations of the glass with PET-MAD, 6 runs (122 atoms): 2,697 to 2,878 s each on 4 vCPUs (AMD EPYC).", "r²SCAN relaxation of the glass in our DFT code, 6 runs (122 atoms): 126 to 571 s each on 16 vCPUs (AMD EPYC).", "levels of the glass in our DFT code, once with HSE06 and twice with dielectric-dependent PBE0, 6 runs (122 atoms): 327 to 567 s each on 16 vCPUs (AMD EPYC, Intel Xeon).", "melt and quench of the film with PET-MAD, 16 runs (155 atoms): 1,751 to 3,048 s each on 4 vCPUs (AMD EPYC).", "relaxation of the sheet on the film with PET-MAD and D3, 16 runs (191 atoms): 225 to 1,065 s each on 4 vCPUs (AMD EPYC).", "r²SCAN+rVV10 relaxation of the stack in our DFT code, 16 runs (191 atoms): 89 to 260 s each on 16 vCPUs (AMD EPYC, Intel Xeon)."]}